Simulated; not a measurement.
{"formula": "Na2Sr3Cl8", "space_group": "C2/m", "property": "electric field gradients and quadrupole couplings", "method": {"name": "r²SCAN+rVV10", "program": "dft", "known_error": "In our tests on 74 crystals, 83 quadrupole couplings of various elements lay typically 10% from the measured ones, and within 25% four times in five, though small ones can be far off."}, "notes": ["The gradients are for atoms at rest. Vzz is the tensor's principal value of largest size. A coupling is the size of eQVzz/h, for the isotope's tabulated quadrupole moment Q (Stone, IAEA, INDC(NDS)-0833, 2021). A site's number counts its element's sites in the structure's order.", "The remaining notes are on the crystal's structure and ground state.", "The gap of a halide in r²SCAN+rVV10 is typically 25 to 35% too narrow, by our tests."], "caution": "Some of these results are doubtful; see the notes after them.", "values": {"sites": {"Na": {"Vzz_1e21_V_per_m2": -0.33, "asymmetry": 0.97, "isotope": "23Na", "quadrupole_coupling_size_MHz": 0.825, "highest_NQR_line_MHz": 0.472}, "Sr1": {"Vzz_1e21_V_per_m2": -2.7, "asymmetry": 0.01, "isotope": "87Sr", "quadrupole_coupling_size_MHz": 19.9, "highest_NQR_line_MHz": 3.32}, "Sr2": {"Vzz_1e21_V_per_m2": 2.26, "asymmetry": 0.11, "isotope": "87Sr", "quadrupole_coupling_size_MHz": 16.6, "highest_NQR_line_MHz": 2.77}, "Cl1": {"Vzz_1e21_V_per_m2": -1.28, "asymmetry": 0.82, "Vzz_axis": "at 33° to its shortest bond (to Sr)", "isotope": "35Cl", "quadrupole_coupling_size_MHz": 2.53, "highest_NQR_line_MHz": 1.4}, "Cl2": {"Vzz_1e21_V_per_m2": -2.88, "asymmetry": 0.67, "Vzz_axis": "at 83° to its shortest bond (to Na)", "isotope": "35Cl", "quadrupole_coupling_size_MHz": 5.7, "highest_NQR_line_MHz": 3.05}, "Cl3": {"Vzz_1e21_V_per_m2": -1.72, "asymmetry": 0.3, "Vzz_axis": "at 72° to its shortest bond (to Na)", "isotope": "35Cl", "quadrupole_coupling_size_MHz": 3.39, "highest_NQR_line_MHz": 1.72}}}, "structure": {"cell": {"a": 12.949, "b": 8.378, "c": 7.411, "beta": 97.66}, "sites": [["Na", "4i", 0.2949, 0, 0.9512], ["Sr", "2a", 0, 0, 0], ["Sr", "4h", 0, 0.2537, 0.5], ["Cl", "4i", 0.1181, 0, 0.3543], ["Cl", "4i", 0.3885, 0, 0.6517], ["Cl", "8j", 0.1305, 0.2292, 0.8509]], "relaxed_in": "r²SCAN+rVV10", "starting_structure": "a calculated one from the Alexandria database"}, "ground_state": {"method": "r²SCAN+rVV10", "program": "dft", "energy_above_hull_meV_per_atom": 105, "magnetic_order": "none"}, "notes_on_the_results": {"notes": ["By Löwdin's projections, Cl1's p orbital along the axis of Vzz holds 1.84 electrons, and the two across it 1.83 each on average; Cl2's p orbital along the axis of Vzz holds 1.89 electrons, and the two across it 1.84 each on average; Cl3's p orbital along the axis of Vzz holds 1.89 electrons, and the two across it 1.85 each on average. These counts move charge from anions to cations, so they compare only between sites with like neighbours, and to about 0.03 electron. In our tests an imbalance of under 0.2 electron followed the gradient poorly.", "Where the asymmetry is near 1, Vzz's sign and axis say little."]}, "run_times": {"this_property": ["r²SCAN+rVV10 single point with electric field gradients (13 atoms, 96 k-points): 9 s on 16 vCPUs (Intel Xeon).", "r²SCAN+rVV10 single point (13 atoms, 96 k-points): 38 s on 16 vCPUs (Intel Xeon).", "Together these used 13 vCPU-minutes."]}}